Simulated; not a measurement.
{"formula": "C20H18F4N2NiO6", "space_group": "P-1", "property": "relaxed structure and formation energy", "method": {"name": "r²SCAN+rVV10", "program": "dft", "known_error": "On molecular and organic crystals with hydrogen in our tests, none with a Hubbard U, it put 14 formation energies 0.1 eV per atom below their measured enthalpies, and made volumes 5% too small, on average. Its competing phases and elements may have used one too. Put on one zero, their energies agreed within 0.13 meV per atom in nine of ten, but about one magnetic run in fifty ended in another state."}, "notes": ["The hull is built from a list of measured and predicted phases of these elements, in the same method. Most of those were relaxed by a learned potential and then loosely by DFT, which in a few left the potential's cell as it was.", "In our tests the cohesive energies of 22 transition metals missed by 0.4 eV per atom on average, and a compound carries its elements' errors in proportion.", "The formation energy leaves out zero-point energy, which matters with so much hydrogen.", "An organic compound can lie far above the hull and still keep, since its bonds change only over high barriers.", "The groups are judged by their atoms' distances, and leave out bonds to metals.", "A label such as H1 counts that element's sites, in the structure's order.", "Our list of phases has no other structure of this formula, so none was compared.", "Without a U, the gap in r²SCAN+rVV10 of a compound with moments on an open d shell can be several times too narrow.", "r²SCAN+rVV10 can choose the wrong magnetic order, or give one to a crystal that really has none."], "caution": "Some of these results are doubtful; see the notes after them.", "structure": {"cell": {"a": 7.04, "b": 9.173, "c": 9.312, "alpha": 103.7, "beta": 100.35, "gamma": 115.22}, "sites": [["N", "2i", 0.1207, 0.1978, 0.9066], ["H", "2i", 0.0848, 0.3703, 0.0708], ["H", "2i", 0.1701, 0.0467, 0.7318], ["H", "2i", 0.2577, 0.6127, 0.9802], ["H", "2i", 0.3422, 0.167, 0.2233], ["H", "2i", 0.3481, 0.8718, 0.0381], ["H", "2i", 0.3403, 0.9183, 0.2337], ["H", "2i", 0.3356, 0.273, 0.6198], ["H", "2i", 0.3883, 0.565, 0.7477], ["H", "2i", 0.4146, 0.9584, 0.8088], ["Ni", "1a", 0, 0, 0], ["C", "2i", 0.056, 0.3892, 0.4054], ["C", "2i", 0.0911, 0.6699, 0.5141], ["C", "2i", 0.1201, 0.2723, 0.3062], ["C", "2i", 0.1449, 0.5613, 0.4209], ["C", "2i", 0.1443, 0.3539, 0.9723], ["C", "2i", 0.1909, 0.1734, 0.7827], ["C", "2i", 0.2395, 0.4889, 0.9197], ["C", "2i", 0.2852, 0.3006, 0.7215], ["C", "2i", 0.3121, 0.4625, 0.7919], ["C", "2i", 0.4048, 0.9737, 0.1496], ["O", "2i", 0.0271, 0.8344, 0.8222], ["O", "2i", 0.3083, 0.2919, 0.3586], ["O", "2i", 0.3274, 0.0887, 0.122], ["F", "2i", 0.1771, 0.8338, 0.5202], ["F", "2i", 0.2789, 0.6238, 0.3396]], "relaxed_in": "r²SCAN+rVV10", "before_relaxation": {"source": "a measured one from the Crystallography Open Database", "space_group": "P-1", "cell": {"a": 7.916, "b": 8.885, "c": 9.022, "alpha": 100.44, "beta": 101.56, "gamma": 114.4}, "sites": [["N", "2i", 0.1405, 0.2043, 0.9057], ["H", "2i", 0.0767, 0.3754, 0.0133], ["H", "2i", 0.2395, 0.0793, 0.7796], ["H", "2i", 0.2415, 0.5964, 0.917], ["H", "2i", 0.2848, 0.1228, 0.232], ["H", "2i", 0.3283, 0.8692, 0.0882], ["H", "2i", 0.3276, 0.9266, 0.2628], ["H", "2i", 0.4006, 0.2858, 0.6726], ["H", "2i", 0.412, 0.5537, 0.7457], ["H", "2i", 0.4941, 0.9639, 0.7893], ["Ni", "1a", 0, 0, 0], ["C", "2i", 0.0498, 0.3903, 0.403], ["C", "2i", 0.0823, 0.6714, 0.5159], ["C", "2i", 0.1084, 0.2749, 0.3031], ["C", "2i", 0.1304, 0.5655, 0.4223], ["C", "2i", 0.1441, 0.3574, 0.9443], ["C", "2i", 0.2384, 0.1849, 0.8072], ["C", "2i", 0.2427, 0.4911, 0.8871], ["C", "2i", 0.3374, 0.3084, 0.7435], ["C", "2i", 0.3426, 0.4657, 0.7852], ["C", "2i", 0.3668, 0.9667, 0.1774], ["O", "2i", 0.0204, 0.8252, 0.8262], ["O", "2i", 0.2732, 0.2924, 0.3536], ["O", "2i", 0.2791, 0.0643, 0.1351], ["F", "2i", 0.1649, 0.8413, 0.5248], ["F", "2i", 0.2568, 0.633, 0.3438]]}}, "values": {"formation_energy_eV_per_atom": -0.427, "energy_above_hull_meV_per_atom": 294, "cohesive_energy_eV_per_atom": 4.96, "band_gap_eV": 3.09, "gap_is_direct": false, "least_direct_gap_eV": 3.12, "density_g_per_cm3": 1.71, "volume_Å3_per_atom": 9.82, "magnetic_order": "ferromagnetic", "kind_of_order_is_decided_in_this_method": false, "net_moment_μB_per_formula_unit": 2.0, "covalent_groups_of_non_metals_per_formula_unit": {"C5H5N": 2, "CH4O": 2, "C8F4O4": 1}, "dimensions_of_bonding": 1, "is_polar": false, "nearest_neighbours_Å": {"H–O": 1.0, "H–C": 1.08, "C–O": 1.24, "C–F": 1.34, "N–C": 1.34, "C–C": 1.38, "Ni–O": 2.06}, "neighbours": {"N": "2 C at 1.34 Å (117° apart) and 1 Ni at 2.11 Å", "H1, H2, H3, H5, H6, H7, H8 and H9": "1 C at 1.08 to 1.09 Å", "H4": "1 O at 1.00 Å, facing 1 O at 1.62 Å (O–H···O 164°)", "Ni": "4 O (2 at 2.06 and 2 at 2.07 Å) and 2 N at 2.11 Å [NiO₄N₂ octahedron, angles 87 to 93°]", "C1": "3 C (2 at 1.39 and 1 at 1.52 Å)", "C2 and C4": "1 F at 1.34 Å and 2 C at 1.38 to 1.39 Å", "C3": "2 O at 1.24 and 1.26 Å (128° apart) and 1 C at 1.52 Å", "C5 and C6": "1 H at 1.08 Å, 1 N at 1.34 Å and 1 C at 1.38 to 1.39 Å (N–C–C 123°)", "C7, C8 and C9": "1 H at 1.08 Å and 2 C at 1.38 to 1.39 Å (C–C–C 118 to 119°)", "C10": "3 H at 1.09 Å and 1 O at 1.43 Å", "O1": "1 C at 1.26 Å and 1 Ni at 2.06 Å (C–O–Ni 128°)", "O2": "1 C at 1.24 Å", "O3": "1 H at 1.00 Å, 1 C at 1.43 Å and 1 Ni at 2.07 Å (C–O–Ni 122°)", "F1 and F2": "1 C at 1.34 Å"}, "lowest_mixture_of_other_formulas": [{"formula": "C", "share_of_atoms": 0.382}, {"formula": "H2O", "space_group": "R-3", "share_of_atoms": 0.265, "formation_energy_eV_per_atom": -1.067, "structure_is_from": "the Materials Project"}, {"formula": "NH4HF2", "space_group": "Pmna", "share_of_atoms": 0.157, "formation_energy_eV_per_atom": -1.183, "structure_is_from": "the Materials Project"}, {"formula": "NH4NiF3", "space_group": "I4/mcm", "share_of_atoms": 0.088, "formation_energy_eV_per_atom": -1.419, "structure_is_from": "our own calculations"}, {"formula": "NH4F", "space_group": "P-43m", "share_of_atoms": 0.059, "formation_energy_eV_per_atom": -0.962, "structure_is_from": "our own calculations"}, {"formula": "NiCO3", "space_group": "R-3c", "share_of_atoms": 0.049, "formation_energy_eV_per_atom": -1.456, "structure_is_from": "the Materials Project"}], "energy_above_that_mixture_meV_per_atom": 294}, "measured": ["Measured at an unlisted temperature: a = 7.916 Å, b = 8.885 Å, c = 9.022 Å, α = 100.44°, β = 101.56° and γ = 114.40° (Zheng et al., Acta Crystallographica E, 2008; COD 2218665). The relaxed volume is 7.4% smaller. In the measured cell, the relaxed fractional coordinates put the farthest atom 0.67 Å from its measured place."], "notes_on_the_results": {"notes": ["DFT reaches this structure both by itself and after a learned potential has taken the relaxation's first steps. No distortion of lower symmetry was looked for, except any that an order of spins or orbitals brings, so the crystal may be unstable against one.", "Another state ties with parallel spins, which are shown by convention.", "The crystal's relaxation moved far from the starting structure.", "Its volume ends 7% smaller and its cell's a ends 11% shorter than in the measured structure from which it began. The calculation leaves out thermal and zero-point expansion.", "The strongest bonds, judged by their lengths, form chains, and the shortest contact between those is H–H at 2.08 Å. Between atoms other than H it is C–F at 3.04 Å.", "The formation energy is relative to N₂ molecules, H₂ molecules, ferromagnetic fcc Ni, graphite, O₂ molecules and F₂ molecules.", "The NH₄F in the mixture lies 11 meV per atom below a measured form, which is in space group P6_3mc (COD 2107259).", "The magnetic order is undecided, since the lowest states are too close to rank with confidence. The spins lie 7.0 Å or more apart and hardly couple, so they would be paramagnetic at all but the lowest temperatures.", "The band gap is indirect, from the zone-boundary point k = (0, 0.5, −0.5) to the zone-boundary point k = (−0.5, 0.5, 0.5). Both edges of the gap belong to the majority spin. The least direct gap within one spin lies at the zone-boundary point k = (−0.5, 0.5, 0.5). Here k is in the reciprocal axes of the conventional cell."]}, "run_times": {"relaxation_and_ground_state": ["The learned potential PET-OMat, first guess at the structure, which DFT may not use (51 atoms): 30 s on 4 vCPUs (Intel Xeon).", "r²SCAN+rVV10 single point, 21 runs: from 11 s (51 atoms, 24 k-points, spin-polarised, light settings) to 45 s (102 atoms, 32 k-points, spin-polarised, light settings) on 16 vCPUs, summing to 7.3 min.", "r²SCAN+rVV10 relaxation, 9 runs (spin-polarised): from 16 s (51 atoms, 18 k-points, 2 steps) to 7.2 min (102 atoms, 12 k-points, 22 steps) on 16 vCPUs (AMD EPYC), summing to 13 min.", "r²SCAN+rVV10 single point with band energies, 2 runs (51 atoms, 96 k-points, spin-polarised): 43 s (bands at 29 k-points) and 73 s (bands at 95 k-points) on 16 vCPUs (AMD EPYC).", "Together these used 5.9 vCPU-hours."]}}